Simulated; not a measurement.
{"molecule": "B(NHMe)3", "what": "How tris(methylamino)borane ionises, takes up an electron and breaks into ions, in the gas", "formula": "C3H12BN3", "ligands": {"NHMe": "methylamido"}, "about": "Each species is calculated as one molecule in vacuum, in its lowest form found. Molecules are chosen to fill series, and some have never been made.", "series": ["The ions of M(NHMe)3, in the gas", "The ions of BX3, in the gas", "The ions of BH₃₋ₙ(NHMe)ₙ, in the gas", "The ions of BMe₃₋ₙ(NHMe)ₙ, in the gas", "The ions of BCl₃₋ₙ(NHMe)ₙ, in the gas", "Ions by the loss of NHMe from M(NHMe)3, in the gas", "Ions by the loss of X from BX3, in the gas", "Ions by the loss of NHMe from BH₃₋ₙ(NHMe)ₙ, in the gas"], "method": {"program": "PySCF 2.15.1, with density fitting. Our own code converges most of its orbitals, by direct minimisation, moves the atoms, and does some of its sums in a faster order.", "structures": "Relaxed in ωB97X-D3(BJ) and def2-TZVP (def2-SVP on C and H past 12 atoms), with core potentials beyond Kr, and with diffuse s and p functions for an anion. Differences of its forces gave the harmonic vibrations. Hirshfeld's charges and spins rest on spherical, spin-restricted Hartree–Fock atoms in their ground configurations, with fractional fillings.", "search": "A neutral's shapes, conformers and spins were searched with the learned potential OrbMol-v2, and then with DFT. Each ion was relaxed in its likely spins, first in def2-SVP, from the neutral's structure, from forms that the potential proposed and, with up to 8 atoms, from stretched and bent ones. It's the lowest form that any start reached, even if its bonds changed. Other isomers weren't searched for, and may lie lower.", "energies": "Differences of single points on those structures, with all electrons and scalar relativity (X2C), in x2c-TZVPPall with diffuse s, p and d functions (on H, x2c-TZVPall with a diffuse s). Each electronic state is the lowest found in ωB97X-D3(BJ), and the other methods start from it. Open shells are unrestricted, and so is a singlet where that was found to lower it. The main method is ωB97M-V, whose VV10 term is added after convergence, and B2GP-PLYP is a double hybrid. Each species has the spin that is lowest in ωB97M-V, unless all three other functionals put another lower. PBE0, and r²SCAN more so, tend to spread a hole or an extra electron too widely, which makes such ions too stable. An anion counts only if it holds its electron, in ωB97M-V and at its own structure, since the energy of one that doesn't depends on the basis.", "CCSD(T)": "On BHandHLYP's determinant of the same state, in x2c-QZVPPall with diffuse s to f functions (on H, x2c-TZVPPall with diffuse s and p). The empty orbitals are cut to the natural ones with fillings over about 10⁻⁴, and MP2 adds the rest. The valence is correlated, with the outer core of groups 1 to 12 and the filled d shell of groups 13 and 14. It isn't extrapolated to a complete basis.", "shared_terms": "Every method's value includes the same spin–orbit shift, from two-component X2C with Boettger's screening, in a split-valence basis, with 30% exact and 70% non-collinear Slater exchange, whose spin part is scaled where a transition metal's spin would otherwise change. In tests that scaling itself lowered a state by up to 0.14 eV (2% of an ionisation energy), and which states had it isn't recorded. The shift can also miss much of a degenerate level's lowering, which matters most in small radicals of heavy metals. Adiabatic values and thresholds are for 0 K, with the same unscaled zero-point energies. Vertical ones have none. An affinity is positive where the anion lies below the neutral.", "neutrals_whose_search_was_refined_in_PBE0-D3(BJ)_in_dft": ["B(NHMe)3", "B(NHMe)2", "NHMe"]}, "checks_against_measurements": ["On 58 measured vertical ionisation energies of main-group molecules (all closed-shell, and mostly halides, hydrides and organics), ωB97M-V is off by a mean of 0.14 eV (1.3%), which passes the limit of 3% that was set beforehand, as do its trends. Its mean signed error is -0.7%, and its largest is 0.64 eV. Its differences between related molecules are 8% off, and 123 of the 123 that are clearly not zero have the right sign. The other methods' mean errors are PBE0-D3(BJ) 2.6% on 58, r²SCAN-D4 3.9% on 58, B2GP-PLYP-D3(BJ) 1.5% on 58, CCSD(T) 0.8% on 57.", "On 34 measured adiabatic ionisation energies of main-group molecules (mostly small hydrides, halides and alkyls, and none of Ga, In, Sn or Zn), ωB97M-V is off by a mean of 0.16 eV (1.6%), which passes the limit of 3% that was set beforehand, as do its trends. It had no case like this one, so this counts as unchecked.", "On 16 measured thresholds of dissociative ionisation (of halomethanes, three hydrides and three carbonyls), ωB97M-V is off by a mean of 0.25 eV (2.1%), which passes the limit of 3% that was set beforehand, as do its trends. It had no case like this one, so this counts as unchecked.", "Vertical affinities and the other thresholds have no check of their own."], "check_of_the_search": "120 of these molecules, of up to 25 atoms, were drawn at random and calculated again from other starts, with twice the search. Of 63 main-group ones, 59 kept their ionisation energies and adiabatic affinity within 0.05 eV (about 0.5% of an ionisation energy), and in 1 a value changed by over 0.2 eV or only one search found the ion. Of 57 with a transition metal, 54 kept their ionisation energies and adiabatic affinity within 0.05 eV (about 0.5% of an ionisation energy), and in none a value changed by over 0.2 eV or only one search found the ion.", "check_in_a_second_code": "Psi4 1.11 repeated ωB97M-V's single points for 56 small molecules drawn at random, from its own first guess and with no search for the electronic state. Of 99 adiabatic ionisation energies and affinities, 88 agree within 0.02 eV (about 0.2% of an ionisation energy, or 1% of an affinity), and 9 differ by over 0.1 eV. In 8 of those Psi4's total energies are the higher, as they would be if it stopped in a higher state. The median difference is 0.3 meV. ", "ionisation": {"vertical_ionisation_energy": {"eV": {"ωB97M-V": 8.24, "PBE0-D3(BJ)": 7.92, "r²SCAN-D4": 7.68, "B2GP-PLYP-D3(BJ)": 8.16, "CCSD(T)": 8.31}, "agreement": "They agree on its sign, and span 0.63 eV (8% of ωB97M-V's).", "of_which_eV": {"spin–orbit": 0.0}}, "adiabatic_ionisation_energy": {"eV": {"ωB97M-V": 8.04, "PBE0-D3(BJ)": 7.77, "r²SCAN-D4": 7.57, "B2GP-PLYP-D3(BJ)": 8.01, "CCSD(T)": 8.1}, "agreement": "They agree on its sign, and span 0.53 eV (7% of ωB97M-V's).", "of_which_eV": {"zero-point": -0.02, "spin–orbit": 0.0}}, "the_ion's_relaxation_from_the_neutral's_structure_in_ωB97M-V_eV": -0.18, "the_orbital_that_is_emptied_in_ωB97M-V": {"percent_on": {"N 2p": 86, "H 1s": 11}, "rms_radius_Å": 1.9, "without_that_electron_it_is_a": "doublet"}}, "attachment": {"notes": ["At the neutral's structure, B(NHMe)3⁻ isn't bound in these calculations, so no vertical affinity is given.", "No form of B(NHMe)3⁻ was found that holds its electron and lies less than 1 eV above B(NHMe)3, in ωB97X-D3(BJ) and without zero-point energy."]}, "breaking": {"a_threshold_is": "The least energy that an electron has to bring, for two parts at rest in their lowest forms. An ion can appear later than that, since no barrier or rate of breaking is calculated, and attachment happens only at the molecule's resonances, which aren't calculated either. A negative threshold means that the step gives out energy. To break a bond into neutrals or an ion pair, an electron usually has to excite the molecule first, which can take several eV more than the energy given. Only the breaks that are listed were calculated, and another, such as one within a ligand or the loss of H2 or HX, may need less.", "breaks": [{"parts": [{"species": "B(NHMe)2", "name": "bis(methylamido)boron", "spins": {"B(NHMe)2": "doublet", "B(NHMe)2⁺": "singlet", "B(NHMe)2⁻": "singlet"}, "in_ωB97M-V_eV": {"adiabatic ionisation energy": 5.22, "adiabatic electron affinity": 0.17}}, {"species": "NHMe", "name": "methylaminyl radical", "spins": {"NHMe": "doublet", "NHMe⁺": "singlet", "NHMe⁻": "singlet"}, "in_ωB97M-V_eV": {"adiabatic ionisation energy, to NHMe⁺ (rearranged)": 5.94, "adiabatic electron affinity": 0.39}, "notes": ["NHMe⁺ has 1 stretched or broken C–H bond (2.00 Å) and 1 new N–H contact at a bonding distance (1.02 Å).", "In the search's def2-SVP, the lowest form with the neutral's bonds is a triplet 3.9 eV higher, which may not be a minimum."]}], "thresholds": [{"bond dissociation energy at 0 K": "B(NHMe)3 → B(NHMe)2 + NHMe", "eV": {"ωB97M-V": 5.14, "PBE0-D3(BJ)": 4.87, "r²SCAN-D4": 4.68, "B2GP-PLYP-D3(BJ)": 5.01, "CCSD(T)": 5.07}, "agreement": "They agree on its sign, and span 0.46 eV (9% of ωB97M-V's).", "of_which_eV": {"zero-point": -0.21, "spin–orbit": 0.0}}, {"dissociative ionisation": "e⁻ + B(NHMe)3 → B(NHMe)2⁺ + NHMe + 2 e⁻", "eV": {"ωB97M-V": 10.35, "PBE0-D3(BJ)": 10.32, "r²SCAN-D4": 10.2, "B2GP-PLYP-D3(BJ)": 10.31, "CCSD(T)": 10.43}, "agreement": "They agree on its sign, and span 0.23 eV (2% of ωB97M-V's).", "of_which_eV": {"zero-point": -0.15, "spin–orbit": 0.0}, "dissociation_energy_of_B(NHMe)3⁺_into_these_in_ωB97M-V_eV": 2.31}, {"dissociative ionisation": "e⁻ + B(NHMe)3 → B(NHMe)2 + NHMe⁺ (rearranged) + 2 e⁻", "eV": {"ωB97M-V": 11.08, "PBE0-D3(BJ)": 10.97, "r²SCAN-D4": 10.87, "B2GP-PLYP-D3(BJ)": 10.96, "CCSD(T)": 11.02}, "agreement": "They agree on its sign, and span 0.21 eV (2% of ωB97M-V's).", "of_which_eV": {"zero-point": -0.07, "spin–orbit": 0.0}, "dissociation_energy_of_B(NHMe)3⁺_into_these_in_ωB97M-V_eV": 3.04}, {"dissociative attachment": "e⁻ + B(NHMe)3 → B(NHMe)2⁻ + NHMe", "eV": {"ωB97M-V": 4.97, "PBE0-D3(BJ)": 4.85, "r²SCAN-D4": 4.68, "B2GP-PLYP-D3(BJ)": 4.94, "CCSD(T)": 4.85}, "agreement": "They agree on its sign, and span 0.29 eV (6% of ωB97M-V's).", "of_which_eV": {"zero-point": -0.3, "spin–orbit": 0.0}}, {"dissociative attachment": "e⁻ + B(NHMe)3 → B(NHMe)2 + NHMe⁻", "eV": {"ωB97M-V": 4.75, "PBE0-D3(BJ)": 4.6, "r²SCAN-D4": 4.43, "B2GP-PLYP-D3(BJ)": 4.64, "CCSD(T)": 4.63}, "agreement": "They agree on its sign, and span 0.32 eV (7% of ωB97M-V's).", "of_which_eV": {"zero-point": -0.26, "spin–orbit": 0.0}}, {"ion pair": "e⁻ + B(NHMe)3 → B(NHMe)2⁺ + NHMe⁻ + e⁻", "eV": {"ωB97M-V": 9.97, "PBE0-D3(BJ)": 10.05, "r²SCAN-D4": 9.95, "B2GP-PLYP-D3(BJ)": 9.95, "CCSD(T)": 10.0}, "agreement": "They agree on its sign, and span 0.10 eV (1% of ωB97M-V's).", "of_which_eV": {"zero-point": -0.2, "spin–orbit": 0.0}}]}], "notes": ["In ωB97M-V the lowest dissociative ionisation here is e⁻ + B(NHMe)3 → B(NHMe)2⁺ + NHMe + 2 e⁻, at 10.35 eV. It's the lowest in the other methods too.", "In ωB97M-V the lowest dissociative attachment here is e⁻ + B(NHMe)3 → B(NHMe)2 + NHMe⁻, at 4.75 eV. It's the lowest in the other methods too."]}, "structures": [{"species": "B(NHMe)3", "spin": "singlet", "in_ωB97X-D3(BJ)": {"parts": [{"part": "B", "count": 1, "Hirshfeld_charge_e": 0.19}, {"part": "NHMe", "count": 3, "distances_Å": {"B–N": 1.432}, "Hirshfeld_charge_e": -0.06}], "angles_degrees": {"N–B–N": [120]}, "zero_point_energy_eV": 4.619, "atoms_Å": "B 0.000 0.000 0.000; C -1.600 1.965 0.288; N -0.313 1.397 -0.051; H -1.794 1.996 1.378; H -2.413 1.386 -0.181; H -1.682 2.996 -0.091; H 0.430 2.064 -0.154; C 2.358 0.397 -0.885; N 1.295 -0.459 -0.403; H 3.139 -0.196 -1.386; H 1.971 1.111 -1.631; H 2.850 0.982 -0.083; H 1.576 -1.398 -0.184; C -0.803 -2.375 0.466; N -0.994 -0.941 0.421; H -0.325 -2.730 -0.462; H -1.770 -2.894 0.546; H -0.176 -2.709 1.316; H -1.822 -0.610 0.882"}}, {"species": "B(NHMe)3⁺", "spin": "doublet", "⟨S²⟩_in_ωB97M-V": 0.76, "starts_relaxed": {"by the learned potential": 28, "by DFT": 3}, "in_ωB97X-D3(BJ)": {"parts": [{"part": "B", "count": 1, "Hirshfeld_charge_e": 0.24, "Hirshfeld_spin": 0.01}, {"part": "NHMe", "count": 2, "distances_Å": {"B–N": 1.407}, "Hirshfeld_charge_e": 0.14, "Hirshfeld_spin": 0.12}, {"part": "NHMe", "count": 1, "distances_Å": {"B–N": 1.493}, "Hirshfeld_charge_e": 0.51, "Hirshfeld_spin": 0.78}], "angles_degrees": {"N–B–N": [117, 118, 126]}, "zero_point_energy_eV": 4.602, "atoms_Å": "B 0.000 0.000 0.000; C -0.429 1.356 2.176; N 0.311 0.953 0.987; H 0.099 1.048 3.093; H -1.424 0.891 2.209; H -0.564 2.448 2.200; H 1.222 1.385 0.930; C 2.272 -0.057 -1.085; N 0.879 -0.478 -0.986; H 2.362 0.978 -1.459; H 2.753 -0.118 -0.096; H 2.819 -0.719 -1.768; H 0.544 -1.004 -1.776; C -1.943 -1.601 -0.782; N -1.397 -0.528 -0.006; H -2.493 -2.289 -0.114; H -1.161 -2.147 -1.319; H -2.689 -1.192 -1.492; H -2.075 -0.063 0.595"}}], "run_times": ["ωB97X-D3(BJ) relaxations of a neutral species, with its vibrations, and its single points in four functionals and with spin–orbit coupling, and its ions at that structure, its Hartree–Fock orbitals and its dipole in small fields, in PySCF (19 atoms): 554 s on 8 vCPUs (Intel Xeon).", "CCSD(T) in a quadruple-zeta basis, in PySCF, 3 runs (19 atoms): 690 to 4,121 s each on 16 vCPUs (AMD EPYC, Intel Xeon).", "search over the ions' shapes, conformers and spins, with the learned potential OrbMol-v2, 3 runs (6 to 19 atoms): 38 to 112 s each on 4 vCPUs (AMD EPYC).", "ωB97X-D3(BJ) relaxations of a cation, with its vibrations, and its single points in four functionals and with spin–orbit coupling, in PySCF (19 atoms): 1,172 s on 8 vCPUs (AMD EPYC).", "ωB97X-D3(BJ) relaxations of an anion, in PySCF (19 atoms): 121 s on 8 vCPUs (Intel Xeon).", "ωB97X-D3(BJ) relaxations of a neutral species, with its vibrations, and its single points in four functionals and with spin–orbit coupling, and its ions at that structure, its Hartree–Fock orbitals and its dipole in small fields, in PySCF, 2 runs (6 to 13 atoms): 126 to 633 s each on 4 vCPUs (AMD EPYC).", "CCSD(T) in a quadruple-zeta basis, in PySCF, 5 runs (13 atoms): 110 to 531 s each on 8 vCPUs (AMD EPYC, Intel Xeon).", "ωB97X-D3(BJ) relaxations of a cation, with its vibrations, and its single points in four functionals and with spin–orbit coupling, in PySCF, 2 runs (6 to 13 atoms): 101 to 343 s each on 4 vCPUs (AMD EPYC).", "ωB97X-D3(BJ) relaxations of an anion, with its vibrations, and its single points in four functionals and with spin–orbit coupling, in PySCF, 2 runs (6 to 13 atoms): 78 to 423 s each on 4 vCPUs (AMD EPYC).", "CCSD(T) in a quadruple-zeta basis, in PySCF, 3 runs (6 atoms): 19 to 38 s each on 4 vCPUs (AMD EPYC)."]}